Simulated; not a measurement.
{"formula": "LiErO2", "space_group": "P2_1/c", "property": "electronic permittivity and Born charges", "method": {"name": "HSE06 perturbation theory, with the ions held, on the structure from r²SCAN", "program": "our DFT code", "known_error": "In our tests of HSE06 on 19 crystals without moments, the electronic permittivity was typically 2% from the measured one, and at worst 35% too low, but no tested crystal had 4f in the core."}, "notes": ["The indices and the reflectance, at normal incidence, hold well below the gap and above the vibrations, and the polarisability is by Clausius and Mossotti's relation. A single permittivity is a mean over directions, and the single index and the reflectance follow from the mean electronic permittivity. The principal indices are listed lowest first, and the birefringence is their spread.", "Tensors have x along a and y in the plane of a and b, and a Born tensor is that of the atom at its site's listed position, with a row for each direction of the field. An element's sites are numbered in the structure's order.", "The structure's stability wasn't tested in HSE06.", "The remaining notes are on the crystal's structure and ground state.", "A real form can lie above another if it is made at high pressure or temperature. DFT can also misrank two forms, as r²SCAN puts rutile above anatase, and hcp Co above bcc.", "Er is calculated as trivalent, with its 4f electrons held in the core, so their moment and levels are left out. Its PAW file is pslibrary's, regenerated with an added f projector that was set by agreement with VASP.", "The gap in r²SCAN is usually too narrow, but the 4f levels that are left out, above all Pr's and Tb's, can really lie inside a wide gap, and make the real one narrower still."], "caution": "The crystal's structure or ground state is in some doubt; see the notes after the results.", "structure": {"cell": {"a": 6.078, "b": 6.09, "c": 6.158, "beta": 119.01}, "sites": [["Li", "4e", 0.2115, 0.1543, 0.4395], ["Er", "4e", 0.2653, 0.6302, 0.5198], ["O", "4e", 0.0453, 0.6091, 0.7361], ["O", "4e", 0.4906, 0.1692, 0.1596]], "relaxed_in": "r²SCAN", "starting_structure": "a measured one from the Crystallography Open Database"}, "values": {"electronic_permittivity": 3.31, "refractive_index": 1.82, "principal_refractive_indices": [1.808, 1.813, 1.833], "birefringence": 0.025, "reflectance_below_the_gap": 0.084, "electronic_polarisability_Å3_per_formula_unit": 5.17, "electronic_permittivity_tensor": [[3.33, 0, -0.03], [0, 3.27, 0], [-0.03, 0, 3.32]], "born_charges_e": [{"site": "Li", "mean": 1.03, "tensor": [[1.02, -0.01, 0.04], [-0.01, 1.05, 0.07], [0.04, 0.06, 1.02]]}, {"site": "Er", "mean": 3.59, "tensor": [[3.57, -0.04, 0.06], [0.03, 3.59, 0.14], [0.05, -0.1, 3.61]]}, {"site": "O1", "mean": -2.28, "tensor": [[-2.26, -0.34, -0.07], [-0.35, -2.27, -0.68], [-0.07, -0.62, -2.32]]}, {"site": "O2", "mean": -2.33, "tensor": [[-2.33, -0.39, -0.04], [-0.39, -2.37, -0.71], [-0.02, -0.8, -2.3]]}]}, "ground_state": {"method": "r²SCAN", "program": "our DFT code", "energy_above_hull_meV_per_atom": 13, "magnetic_order_without_4f_moments": "none"}, "notes_on_the_results": {"notes": ["The remaining notes are on the crystal's structure and ground state.", "The crystal lies 13 meV per atom above another structure of this formula, one built by analogy with a form of LiDyO₂, in space group Pnma."]}, "run_times": {"this_property": ["Our DFT code, HSE06 single point (16 atoms, 16 k-points): 38 s on 16 vCPUs (Intel Xeon).", "Our DFT code, HSE06 DFPT permittivity and Born charges with their ground state (16 atoms, 16 k-points): 4.5 min on 16 vCPUs (Intel Xeon).", "Together these used 81 vCPU-minutes."]}}